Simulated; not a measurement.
{"subject": "Diffusion of one Ni adatom on bare RuO₂(110)", "series": ["Adatoms on bare RuO₂(110), in which the adatom changes", "Ni adatoms on bare faces of compounds and semiconductors, in which the substrate changes"], "substrate": "The cell has Ru₃₆O₇₂ and one adatom, in 11.25 × 11.25 Å at 112°, and is 24.3 Å high. The slab was cut from the bulk crystal, with 3 trilayers. The lowest is held at the bulk's places. Its lattice constants are r²SCAN+rVV10's. This slab's lowest state is magnetic in r²SCAN+rVV10, and more weakly so in RPBE, which wasn't checked against a measurement. In rev-vdW-DF2 the slab's moments of over 0.3 μB are all parallel. The clean slab was relaxed in each semilocal method, also from one random shake, which found nothing lower by over 0.02 eV.", "method": {"rev-vdW-DF2": "Plane-wave PAW in the DFT code, with a cutoff of 510 eV (the middle of a smooth one), 3 × 3 k-points centred on Γ, Gaussian smearing of 0.15 eV extrapolated to zero, and a dipole correction. Spin is collinear, with a free moment. Each site and saddle is converged to 0.03 eV/Å on DFT's own forces, and each saddle's DFT curvature along its path is negative or nearly zero, unless a doubt says otherwise. Forces had an SCF tolerance of 1e-6 eV an atom, which is looser than the default. Each energy had the default, and the program's search for lower electronic states. In a magnetic slab that search keeps the order of the slab's moments.", "r²SCAN+rVV10": "Converged in the same way in the same cell, with a cutoff of 570 eV. rev-vdW-DF2's points didn't give its barriers, so it had a search of its own, from those paths.", "RPBE": "Converged in the same way in the same cell, with a cutoff of 510 eV. Its points began at rev-vdW-DF2's, and it had no search of its own for other sites or paths.", "search": "The learned potential PET-MAD-S v1.6.0 and then PET-OMAD-S v1.0.0, corrected to this case's 84 rev-vdW-DF2 points, proposed the structures. From 11 unlike places it found 3 sites and traced 7 paths between sites. Exchange with the surface's atoms isn't covered. Every energy here is DFT's, but which sites a saddle joins, and the stability of each point in other directions, rest on that corrected potential.", "left_out": "The energies have no zero-point or thermal part, and no spin–orbit coupling. The cell is neutral, and the surface has no defects but those named."}, "known_errors": ["Against 87 measured barriers on flat faces, mostly of metals, r²SCAN+rVV10's median error is 26% (0.08 eV), more often too high than too low, which misses our mark of 20%. Between cases that share an adatom or a substrate and differ by over 0.1 eV, it has the right order in 169 of 186 pairs, with a mean error of 47% of the mean difference. The measurements have errors too, and those of different laboratories sometimes differ severalfold. Only 9 of them aren't on metals (Ge(001), Si(001), TiO2(110), graphene), and there the median error is 31% (0.09 eV), or 26% in PBEsol.", "Against 26 measured adsorption energies of metal atoms, nearly all on metals, r²SCAN+rVV10's median error is 26% (0.53 eV; always guessing the measured median gives 15%), and it binds too strongly in 21. That misses our mark of 10%.", "A harder search from other starts, begun on another potential, was made for 19 random cases of this sort (4 slower ones, on the less symmetric faces above all, had not ended, and may do worse). It changed 1 of 18 barriers by over 0.03 eV (+0.12 eV), and 3 more had a value in only one of the searches. Rearranged structures are only met by chance, and it met one over 0.1 eV below the usual search's lowest in 4 of those cases. In one its lowest site was 0.1 eV (3%) lower.", "Thicker or wider slabs of this sort weren't tried with an adatom."], "meanings": "An adsorption energy is from the clean slab and the free atom, and is negative where the atom binds. A barrier for hopping is the highest saddle on the lowest route that was found from the adatom's lowest site to a copy of it, less that site's energy. A structure counts as rearranged, and not as a site, if an atom of the slab has left its place, or if the adatom lies over 2 Å below where it would touch the slab from above (by covalent radii).", "doubts": ["Some of these results are doubtful; see the notes after them."], "energies_eV": {"barrier for hopping, in the easiest direction": {"rev-vdW-DF2": 0.37, "r²SCAN+rVV10": 0.326, "RPBE": 0.373}, "barrier for hopping, in any other direction": {"rev-vdW-DF2": 1.433, "RPBE": 1.304}, "adsorption energy": {"rev-vdW-DF2": -3.371, "r²SCAN+rVV10": -3.378, "RPBE": -2.631}}, "not_found": ["r²SCAN+rVV10 has no barrier for hopping in any other direction, as it didn't converge on a saddle at the top of the path."], "agreement_between_methods": ["The barrier for hopping spans 0.047 eV among these 3 methods, or 13% of their mean size.", "The adsorption energy spans 0.747 eV among these 3 methods, or 24% of their mean size.", "They agree on the sign of each energy that more than one of them gives."], "rates_per_second": {"about": "At 25, 100, 250 and 400 °C, for crossing one copy of that saddle from the site that its barrier counts from, by transition-state theory with no tunnelling or recrossing. Every method takes rev-vdW-DF2's prefactors, which treat the adatom alone, on a held slab, as a quantum harmonic oscillator. The prefactors haven't been checked against measurements, and an error of 0.1 eV in a barrier changes a rate 49-fold at 25 °C and 5.6-fold at 400 °C.", "hopping, in the easiest direction": {"prefactor": "4.7e12, 4.6e12, 4.5e12, 4.5e12 (from vibrations of 2.7, 7.8 and 8.0 THz at the site, and 5.1 and 7.3 THz across the saddle)", "rev-vdW-DF2": "2.6e6, 4.7e7, 1.2e9, 7.7e9", "r²SCAN+rVV10": "1.5e7, 1.8e8, 3.3e9, 1.6e10", "RPBE": "2.3e6, 4.2e7, 1.2e9, 7.3e9", "fastest_over_slowest": "6.2, 4.3, 2.8, 2.2"}, "hopping, in any other direction": {"prefactor": "2.6e13, 2.5e13, 2.4e13, 2.4e13 (from vibrations of 2.7, 7.8 and 8.0 THz at the site, and 1.2 and 5.7 THz across the saddle)", "rev-vdW-DF2": "1.6e-11, 1.1e-6, 3.8e-1, 4.5e2", "RPBE": "2.4e-9, 6.1e-5, 6.6e0, 4.1e3", "fastest_over_slowest": "1.5e2, 55, 17, 9.2"}}, "routes_in_rev-vdW-DF2": {"barrier for hopping, in the easiest direction": "The route runs along the [001] rows. On the corrected potential the route has 4 moves, of 1.9, 0.8, 0.9 and 1.9 Å, and advances by (-2.6, 1.7) Å.", "barrier for hopping, in any other direction": "The route runs across the [001] rows. On the corrected potential the route has 5 moves, of 1.9, 0.8, 2.5, 0.8 and 1.9 Å, and advances by (3.5, 5.2) Å."}, "sites_and_saddles_in_rev-vdW-DF2": {"lowest site": {"nearest_neighbours_A": "2 O at 1.82, 1 Ru at 2.31", "height_over_the_clean_slab's_outermost_atom_A": 1.11, "most_displaced_atom_of_the_slab": "O, by 0.18 Å", "adatom's_Bader_charge_e": 0.75, "adatom's_Hirshfeld_moment_muB_along_the_top_layer's": -0.98, "change_in_the_work_function_eV": -0.56, "atoms_around_the_adatom_A": "Ni 0.00 0.00 0.00; O 1.29 -0.88 -0.93; O -1.29 0.88 -0.93; Ru 0.00 0.00 -2.31; O -1.09 -1.61 -2.34; O 1.09 1.61 -2.34; Ru 2.57 -1.74 -2.22; Ru -2.57 1.74 -2.22; O -1.31 0.89 -3.53; O 1.31 -0.89 -3.54"}, "saddle of the hop in the easiest direction": {"energy_over_the_lowest_site_eV": 0.37, "nearest_neighbours_A": "2 O at 1.91, 1 O at 2.27, 1 Ru at 2.33", "height_over_the_clean_slab's_outermost_atom_A": 0.9, "most_displaced_atom_of_the_slab": "Ru, by 0.15 Å", "adatom's_Bader_charge_e": 0.77, "adatom's_Hirshfeld_moment_muB_along_the_top_layer's": 1.01, "change_in_the_work_function_eV": -0.53, "adatom's_rough_share_of_the_motion_along_the_path": 0.76, "atoms_around_the_adatom_A": "Ni 0.00 0.00 0.00; O -1.73 0.19 -0.78; O 0.82 -1.54 -0.78; O 0.59 0.86 -2.02; Ru -0.54 -0.80 -2.12; Ru -0.01 2.75 -2.20; Ru 2.56 1.01 -2.20; O -1.61 -2.38 -2.10; Ru -3.05 1.02 -2.00; Ru 2.08 -2.46 -2.00; O -1.81 0.14 -3.33; O 0.80 -1.63 -3.33; O -1.97 2.64 -2.07; O 3.18 -0.86 -2.07; O 1.94 2.86 -2.03"}, "saddle of the hop in another direction": {"energy_over_the_lowest_site_eV": 1.433, "nearest_neighbours_A": "1 Ru at 2.24", "height_over_the_clean_slab's_outermost_atom_A": 1.08, "most_displaced_atom_of_the_slab": "Ru, by 0.16 Å", "adatom's_Bader_charge_e": 0.26, "adatom's_Hirshfeld_moment_muB_along_the_top_layer's": -1.13, "change_in_the_work_function_eV": -0.4, "adatom's_rough_share_of_the_motion_along_the_path": 0.93, "atoms_around_the_adatom_A": "Ni 0.00 0.00 0.00; Ru 0.00 0.00 -2.24; O -1.97 -0.12 -2.23; O -0.62 1.88 -2.23; O 0.63 -1.88 -2.23; O 1.98 0.11 -2.23; O -1.72 -2.54 -1.05; O 1.72 2.54 -1.05; Ru -2.57 1.74 -2.43; Ru 2.58 -1.75 -2.43; Ru -3.05 -1.74 -2.18; Ru 0.49 3.47 -2.18; Ru -0.48 -3.48 -2.18; Ru 3.05 1.74 -2.18"}, "other site 1": {"energy_over_the_lowest_site_eV": 0.058, "nearest_neighbours_A": "1 O at 1.84, 1 O at 1.88, 1 Ru at 2.52, 1 Ru at 2.55", "height_over_the_clean_slab's_outermost_atom_A": 0.55, "most_displaced_atom_of_the_slab": "O, by 0.27 Å", "adatom's_Bader_charge_e": 0.66, "adatom's_Hirshfeld_moment_muB_along_the_top_layer's": 0.71, "change_in_the_work_function_eV": -0.34, "atoms_around_the_adatom_A": "Ni 0.00 0.00 0.00; O -1.59 -0.87 -0.28; O 0.80 -0.21 -1.69; Ru 0.17 1.72 -1.83; Ru -0.38 -1.86 -1.70; O 0.95 -2.68 -0.58; O -1.80 1.56 -1.73; O 2.14 1.79 -1.69; Ru -2.84 -0.09 -1.63; Ru 2.77 -0.06 -1.85; O -1.61 -0.94 -2.98; O -0.45 3.55 -1.69; O 0.18 1.68 -3.74; O 0.96 -2.70 -2.95; O -1.44 -3.45 -1.74"}}, "in_the_other_searches": {"r²SCAN+rVV10": {"lowest site": {"nearest_neighbours_A": "1 O at 1.83, 1 O at 1.90, 1 Ru at 2.50, 1 Ru at 2.69", "size_of_the_adatom's_moment_muB": 1.13}, "saddle of the easiest hop": {"nearest_neighbours_A": "1 O at 1.84, 1 Ru at 2.39", "size_of_the_adatom's_moment_muB": 1.65}}}, "clean_surface": {"work_function_eV": {"rev-vdW-DF2": 5.67, "r²SCAN+rVV10": 5.67, "RPBE": 5.34}, "top_layer's_d_band_centre_from_the_Fermi_level_eV": {"rev-vdW-DF2": {"Ru": -1.2}}, "largest_Hirshfeld_moment_of_an_atom_muB": {"rev-vdW-DF2": 0.47, "r²SCAN+rVV10": 1.47, "RPBE": 0.63}}, "free_atom": {"moment_muB": {"rev-vdW-DF2": 2.0, "r²SCAN+rVV10": 2.0, "RPBE": 2.0}}, "notes_on_the_results": {"doubts": ["For the free atom, the program warned in rev-vdW-DF2 that it couldn't confirm the electronic state as the lowest."]}, "run_times": ["r²SCAN+rVV10 relaxation of a clean slab (108 atoms): 1,003 s on 16 vCPUs (AMD EPYC).", "rev-vdW-DF2 relaxation of a clean slab, 2 runs (108 atoms): 111 to 1,212 s each on 16 vCPUs (AMD EPYC).", "search for sites and paths on the learned potential PET-MAD-S v1.6.0 (109 atoms): 961 s on 8 vCPUs (Intel Xeon).", "rev-vdW-DF2 single points that steer the search in the DFT code, 10 runs (109 atoms): 363 to 2,936 s each on 16 vCPUs (AMD EPYC, AMD EPYC 9755, Intel Xeon).", "search for sites and paths on the learned potential PET-OMAD-S v1.0.0, corrected to the DFT points so far, 17 runs (109 atoms): 1,066 to 4,054 s each on 8 vCPUs (AMD EPYC, Intel Xeon).", "rev-vdW-DF2 points that settle a minimum, and its search for lower states, in the DFT code, 2 runs (109 atoms): 1,479 to 3,105 s each on 16 vCPUs (Intel Xeon).", "rev-vdW-DF2 points that settle a saddle, and its search for lower states, in the DFT code, 7 runs (109 atoms): 1,039 to 4,740 s each on 16 vCPUs (AMD EPYC, Intel Xeon).", "rev-vdW-DF2 single point of a clean slab, with the search for lower states, in the DFT code (108 atoms): 572 s on 16 vCPUs (AMD EPYC).", "rev-vdW-DF2 states of a free atom in the DFT code (1 atoms): 324 s on 8 vCPUs (AMD EPYC).", "rev-vdW-DF2 single points for the adatom's vibrations in the DFT code, 3 runs (109 atoms): 562 to 1,509 s each on 16 vCPUs (AMD EPYC, Intel Xeon).", "r²SCAN+rVV10 single point of a clean slab, with the search for lower states, in the DFT code (108 atoms): 760 s on 16 vCPUs (AMD EPYC).", "r²SCAN+rVV10 states of a free atom in the DFT code (1 atoms): 123 s on 8 vCPUs (AMD EPYC).", "r²SCAN+rVV10 points that settle a saddle, and its search for lower states, in the DFT code, 3 runs (109 atoms): 2,619 to 7,489 s each on 32 vCPUs (AMD EPYC, Intel Xeon).", "r²SCAN+rVV10 points that settle a minimum, and its search for lower states, in the DFT code, 2 runs (109 atoms): 1,222 to 3,735 s each on 32 vCPUs (AMD EPYC, Intel Xeon).", "r²SCAN+rVV10 single points that steer the search in the DFT code, 9 runs (109 atoms): 28 to 56 s each on one H100.", "search for sites and paths on the learned potential PET-OMAD-S v1.0.0, corrected to the DFT points so far (109 atoms): 2,849 s on 16 vCPUs (AMD EPYC).", "r²SCAN+rVV10 points that settle a saddle, and its search for lower states, in the DFT code, 13 runs (109 atoms): 72 to 594 s each on one H100.", "r²SCAN+rVV10 points that settle a minimum, and its search for lower states, in the DFT code (109 atoms): 74 s on one H100.", "RPBE relaxation of a clean slab, 2 runs (108 atoms): 69 to 677 s each on 16 vCPUs (AMD EPYC, Intel Xeon).", "RPBE single point of a clean slab, with the search for lower states, in the DFT code (108 atoms): 372 s on 16 vCPUs (AMD EPYC).", "RPBE states of a free atom in the DFT code (1 atoms): 23 s on 8 vCPUs (AMD EPYC).", "RPBE points that settle a saddle, and its search for lower states, in the DFT code, 3 runs (109 atoms): 853 to 5,681 s each on 16 vCPUs (AMD EPYC).", "RPBE points that settle a minimum, and its search for lower states, in the DFT code, 2 runs (109 atoms): 889 to 1,071 s each on 16 vCPUs (AMD EPYC, Intel Xeon)."]}